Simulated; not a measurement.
{"formula": "Sr3Al2SnGe", "space_group": "Imm2", "property": "relaxed structure and formation energy", "method": {"name": "r²SCAN", "program": "dft", "known_error": "On alloys and other crystals with few anions or none in our tests, it missed measured formation enthalpies by 0.05 eV per atom and volumes by 1.5% on average. Its competing phases and elements may have used any of our builds. Put on one zero, their energies agreed within 0.13 meV per atom in nine of ten, but about one magnetic run in fifty ended in another state."}, "notes": ["A learned potential took the relaxation's first steps, and DFT finished it. No distortion of lower symmetry was looked for, except any that an order of spins or orbitals brings, so the crystal may be unstable against one.", "The values with spin–orbit coupling rest on a further run, with no atom moved. All the others leave it out.", "The hull is built from a list of measured and predicted phases of these elements, in the same method. Most of those were relaxed by a learned potential and then loosely by DFT, which in a few left the potential's cell as it was.", "The states at the Fermi level are averaged over about 0.1 eV.", "A label such as Sr1 counts that element's sites, in the structure's order.", "The formation energy is relative to fcc Sr (ferromagnetic in r²SCAN, unlike the real metal; the moments lower that metal by about 8 meV per Sr atom), fcc Al, grey Sn and diamond Ge.", "Our list of phases has no other structure of this formula, so none was compared.", "r²SCAN puts grey tin, the reference for Sn, about 0.1 eV per atom too far below white tin, the metal (against the real difference in Mehl et al., arXiv:2010.07168). So a metal's formation energy can be about 0.1 eV too high for each Sn atom, as our fit to measured intermetallics also finds, with a wide scatter. That changes its energy above the hull only where elemental Sn is a competing phase."], "structure": {"cell": {"a": 4.365, "b": 4.934, "c": 19.598}, "sites": [["Sr", "2a", 0, 0, 0], ["Sr", "2a", 0, 0, 0.3673], ["Sr", "2b", 0, 0.5, 0.6788], ["Al", "2b", 0, 0.5, 0.1131], ["Al", "2b", 0, 0.5, 0.2426], ["Sn", "2a", 0, 0, 0.8225], ["Ge", "2a", 0, 0, 0.5413]], "relaxed_in": "r²SCAN", "before_relaxation": {"source": "a calculated one from the Open Quantum Materials Database", "space_group": "Imm2", "cell": {"a": 4.376, "b": 4.918, "c": 19.703}, "sites": [["Sr", "2a", 0, 0, 0], ["Sr", "2a", 0, 0, 0.3674], ["Sr", "2b", 0, 0.5, 0.679], ["Al", "2b", 0, 0.5, 0.1132], ["Al", "2b", 0, 0.5, 0.2424], ["Sn", "2a", 0, 0, 0.8231], ["Ge", "2a", 0, 0, 0.5408]]}}, "values": {"formation_energy_eV_per_atom": -0.598, "energy_above_hull_meV_per_atom": 11, "cohesive_energy_eV_per_atom": 3.41, "band_gap_eV": 0.0, "states_at_fermi_level_per_eV_per_atom": 0.28, "unenhanced_sommerfeld_coefficient_mJ_per_K2_per_mol_of_atoms": 0.66, "density_g_per_cm3": 4.0, "volume_Å3_per_atom": 30.15, "magnetic_order": "none", "formation_energy_with_spin_orbit_eV_per_atom": -0.599, "band_gap_with_spin_orbit_eV": 0.0, "states_at_fermi_level_with_spin_orbit_per_eV_per_atom": 0.28, "dimensions_of_bonding": 3, "is_polar": true, "nearest_neighbours_Å": {"Al–Al": 2.54, "Al–Ge": 2.6, "Al–Sn": 2.69, "Sr–Al": 3.32, "Sr–Sn": 3.41}, "neighbours": {"Sr1": "2 Al at 3.32 Å, 4 Ge at 3.39 Å, 1 Sn at 3.48 Å and 6 Sr (2 at 4.13 and 4 at 4.20 Å)", "Sr2": "4 Sn at 3.41 Å, 1 Ge at 3.41 Å, 2 Al at 3.47 Å and 8 Sr (4 at 4.20, 2 at 4.29 and 2 at 4.36 Å)", "Sr3": "8 Al (4 at 3.52 and 4 at 3.54 Å), 2 Ge at 3.65 Å, 2 Sn at 3.74 Å and 6 Sr (2 at 4.13, 2 at 4.29 and 2 at 4.36 Å)", "Al1": "1 Al at 2.54 Å, 2 Ge at 2.60 Å and 6 Sr (2 at 3.32 and 4 at 3.54 Å)", "Al2": "1 Al at 2.54 Å, 2 Sn at 2.69 Å and 6 Sr (2 at 3.47 and 4 at 3.52 Å)", "Sn": "2 Al at 2.69 Å (109° apart) and 7 Sr (4 at 3.41, 1 at 3.48 and 2 at 3.74 Å)", "Ge": "2 Al at 2.60 Å (114° apart) and 7 Sr (4 at 3.39, 1 at 3.41 and 2 at 3.65 Å)"}, "lowest_mixture_of_other_formulas": [{"formula": "Sr3Al2Ge2", "space_group": "Immm", "share_of_atoms": 0.5, "formation_energy_eV_per_atom": -0.602, "structure_is_from": "the Materials Project"}, {"formula": "Sr3Al2Sn2", "space_group": "Immm", "share_of_atoms": 0.5, "formation_energy_eV_per_atom": -0.617, "structure_is_from": "the Materials Project"}], "energy_above_that_mixture_meV_per_atom": 11}, "notes_on_the_results": {"notes": ["No moments survive from a start with parallel spins.", "Its electrons could fill whole bands, but these overlap the next by at least 1.32 eV."]}, "run_times": {"relaxation_and_ground_state": ["The learned potential PET-MAD, first guess at the structure, which DFT may not use (7 atoms): 28 s on 4 vCPUs (AMD EPYC).", "r²SCAN single point, 4 runs (7 atoms): from 11 s (160 k-points, light settings) to 28 s (160 k-points, spin-polarised, light settings) on 4 vCPUs (AMD EPYC), summing to 77 s.", "r²SCAN relaxation (7 atoms, 240 k-points, 5 steps): 13 s on 16 vCPUs (AMD EPYC).", "r²SCAN single point with band energies (7 atoms, 200 k-points, bands at 220 k-points): 11 s on 16 vCPUs (AMD EPYC).", "r²SCAN single point with density of states (7 atoms, 144 k-points, 1,152-point k-mesh for the density of states): 10 s on 16 vCPUs (AMD EPYC).", "r²SCAN+SOC single point with density of states (7 atoms, 144 k-points, 1,152-point k-mesh for the density of states): 37 s on 16 vCPUs (AMD EPYC).", "Together these used 26 vCPU-minutes."]}}